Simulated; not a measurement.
{"formula": "Zr3Ru4Zn", "space_group": "R-3m", "property": "relaxed structure and formation energy", "method": {"name": "r²SCAN", "program": "dft", "known_error": "On alloys and other crystals with few anions or none in our tests, it missed measured formation enthalpies by 0.05 eV per atom and volumes by 1.5% on average. Its competing phases and elements may have used any of our builds. Put on one zero, their energies agreed within 0.13 meV per atom in nine of ten, but about one magnetic run in fifty ended in another state."}, "notes": ["A learned potential took the relaxation's first steps, and DFT finished it. No distortion of lower symmetry was looked for, except any that an order of spins or orbitals brings, so the crystal may be unstable against one.", "The hull is built from a list of measured and predicted phases of these elements, in the same method. Most of those were relaxed by a learned potential and then loosely by DFT, which in a few left the potential's cell as it was.", "In our tests the cohesive energies of 22 transition metals missed by 0.4 eV per atom on average, and a compound carries its elements' errors in proportion.", "The states at the Fermi level are averaged over about 0.1 eV.", "A label such as Zr1 counts that element's sites, in the structure's order.", "The formation energy is relative to ω-Zr (lower in r²SCAN than its usual form), hcp Ru and hcp Zn.", "Our list of phases has no other structure of this formula, so none was compared."], "values": {"formation_energy_eV_per_atom": -0.577, "energy_above_hull_meV_per_atom": 2, "cohesive_energy_eV_per_atom": 6.04, "band_gap_eV": 0.0, "states_at_fermi_level_per_eV_per_atom": 0.38, "unenhanced_sommerfeld_coefficient_mJ_per_K2_per_mol_of_atoms": 0.89, "density_g_per_cm3": 9.48, "volume_Å3_per_atom": 16.28, "magnetic_order": "none", "dimensions_of_bonding": 3, "is_polar": false, "nearest_neighbours_Å": {"Zr–Ru": 2.65, "Ru–Zn": 2.73}, "neighbours": {"Zr1": "8 Ru (2 at 2.68 and 6 at 2.78 Å) and 6 Zr at 3.29 Å", "Zr2": "8 Ru at 2.65 to 2.91 Å, 3 Zn at 3.11 Å and 3 Zr at 3.29 Å", "Ru1": "5 Zr (1 at 2.65, 1 at 2.68 and 3 at 2.71 Å), 3 Zn at 2.80 Å and 3 Ru at 3.15 Å", "Ru2": "1 Zn at 2.73 Å, 7 Zr (3 at 2.78, 3 at 2.82 and 1 at 2.91 Å) and 6 Ru (3 at 3.15 and 3 at 3.21 Å)", "Zn": "8 Ru (2 at 2.73 and 6 at 2.80 Å) and 6 Zr at 3.11 Å"}, "lowest_mixture_of_other_formulas": [{"formula": "Zr5Ru6Zn", "space_group": "Immm", "share_of_atoms": 0.9, "formation_energy_eV_per_atom": -0.63, "structure_is_by_analogy": true}, {"formula": "RuZn3", "space_group": "I4/mmm", "share_of_atoms": 0.067, "formation_energy_eV_per_atom": -0.175, "structure_is_from": "the Materials Project"}, {"formula": "Ru", "share_of_atoms": 0.033}], "energy_above_that_mixture_meV_per_atom": 2}, "structure": {"cell": {"a": 4.537, "c": 21.919}, "sites": [["Zr", "3a", 0, 0, 0], ["Zr", "6c", 0, 0, 0.2428], ["Ru", "6c", 0, 0, 0.1221], ["Ru", "6c", 0, 0, 0.3756], ["Zn", "3b", 0, 0, 0.5]], "relaxed_in": "r²SCAN", "before_relaxation": {"source": "a guess, made by putting other elements into another crystal's structure, and relaxing or resizing it with learned potentials", "space_group": "R-3m", "cell": {"a": 4.513, "c": 22.104}, "sites": [["Zr", "3a", 0, 0, 0], ["Zr", "6c", 0, 0, 0.2428], ["Ru", "6c", 0, 0, 0.1245], ["Ru", "6c", 0, 0, 0.3758], ["Zn", "3b", 0, 0, 0.5]]}}, "notes_on_the_results": {"notes": ["The relaxed crystal is itself among the listed phases, one built by analogy with a form of Zr₃Ru₄In.", "No lower state came from starting with parallel spins."]}, "run_times": {"relaxation_and_ground_state": ["The learned potential PET-MAD, first guess at the structure, which DFT may not use (8 atoms): 15 s on 4 vCPUs (AMD EPYC).", "r²SCAN single point, 5 runs (8 atoms): from 7 s (256 k-points, light settings) to 14 s (864 k-points) on 4 vCPUs (AMD EPYC), summing to 50 s.", "r²SCAN relaxation (8 atoms, 256 k-points, 6 steps): 14 s on 4 vCPUs (AMD EPYC).", "r²SCAN single point with band energies (8 atoms, 392 k-points, bands at 180 k-points): 9 s on 16 vCPUs (AMD EPYC).", "Together these used 7.7 vCPU-minutes."]}}